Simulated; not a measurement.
{"formula": "La3Co2Ge3", "space_group": "Cmcm", "property": "magnetic ground state among collinear orders", "method": {"name": "r²SCAN", "program": "dft", "known_error": "On metals of V to Ni other than oxides and halides in our tests, it told rightly whether a magnet has a net moment or is an antiferromagnet in 82 of 96, made strong magnets' net moments 14% too large on average, and gave moments to 13 of 22 that have no magnetic order. Its competing phases and elements may have used any of our builds. Put on one zero, their energies agreed within 0.13 meV per atom in nine of ten, but about one magnetic run in fifty ended in another state."}, "notes": ["The moments are spins alone, and a site's is that within a sphere whose radius is about 0.4 of its atom's shortest bond.", "A label such as La2 counts that element's sites, in the structure's order.", "r²SCAN puts the magnetic metals Cr, Fe and Co too low in energy beside many of their compounds, so one that has been made can seem unstable, most of all where that element is among its competing phases.", "Plain r²SCAN's moments in the antiferromagnetic metals that we tested were about right where the measured ones are large, but 1 to 2 μB too high where those are about 2 μB or less. Plain r²SCAN also gives moments, small or large, to many metals that have no magnetic order."], "caution": "Some of these results are doubtful; see the notes after them.", "structure": {"cell": {"a": 4.275, "b": 11.652, "c": 14.547}, "sites": [["La", "4c", 0, 0.1341, 0.25], ["La", "8f", 0, 0.4182, 0.1076], ["Co", "8f", 0, 0.272, 0.5828], ["Ge", "4c", 0, 0.8265, 0.25], ["Ge", "8f", 0, 0.1391, 0.045]], "relaxed_in": "r²SCAN", "starting_structure": "a guess, made by putting other elements into another crystal's structure, and relaxing or resizing it with learned potentials"}, "values": {"magnetic_order": "antiferromagnetic", "kind_of_order_is_decided_in_this_method": true, "net_moment_μB_per_formula_unit": 0.0, "site_moments_μB": {"La2": [0.04, -0.04], "Co": [1.63, -1.63]}, "list_of_orders": [{"order": "the ground state's order (spins opposed in half of the Co–Co pairs at 3.36 Å, none at 4.79 Å and none at 5.67 Å)", "energy_meV_per_magnetic_atom": -21}, {"order": "spins opposed in none of the Co–Co pairs at 3.36 Å, none at 4.79 Å and all at 5.67 Å", "energy_meV_per_magnetic_atom": -16.2}, {"order": "spins opposed in half of the Co–Co pairs at 3.36 Å, none at 4.79 Å and all at 5.67 Å", "energy_meV_per_magnetic_atom": -14.9}, {"order": "parallel spins", "energy_meV_per_magnetic_atom": 0}, {"order": "spins opposed in all of the Co–Co pairs at 3.36 Å, none at 4.79 Å and all at 5.67 Å", "energy_meV_per_magnetic_atom": 33}]}, "ground_state": {"method": "r²SCAN", "program": "dft", "energy_above_hull_meV_per_atom": 98}, "notes_on_the_results": {"notes": ["By their coarse meshes of k-points, the list's energies can be several meV off.", "Spins are opposed in half of the Co–Co pairs at 3.26 Å and in all at 4.27 Å. The spins form (110) layers 1.8 to 2.2 Å apart, two up and two down.", "This is the lowest state found from 14 collinear starts. The list's distances and energies, per Co, are from rougher runs with fewer k-points, on the structure relaxed from parallel spins. With the two compared states relaxed and with the full k-points, this state lies 47 meV per Co below parallel spins. The list leaves out further states, from +6.1 up.", "By our own fit to the orders' energies, the couplings compete. So a non-collinear order, which this search leaves out, is likely to be lower.", "In its magnetic order, a distortion strains the crystal by up to 0.2% and shifts atoms by up to 0.07 Å, which is averaged out in the structure that is given."]}}